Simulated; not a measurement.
{"formula": "La4YN4", "space_group": "C2/m", "property": "Bader charges", "method": {"name": "r²SCAN, with Bader's analysis of the density", "program": "our DFT code", "known_error": "In our tests on over 100 crystals, our DFT code's and VASP's mean charges of an element differed by 0.01 e in the median, and by about 0.3 e at most, in perchlorates, where our DFT code's match a calculation with all the electrons."}, "notes": ["Sites are numbered by element in the order of the structure's list, and are given only where an element's atoms differ by 0.05 e or more.", "A Bader charge is not an oxidation state: in a salt it's usually smaller, and in an alloy it also counts how the atoms share the space.", "Our own script averages the atoms' charges, and gives any maximum of the density on a bond between two like atoms of a non-metal or metalloid to those atoms.", "Electrons between the atoms, as in an electride, count as an atom's unless the density has a maximum there.", "The remaining notes are on the crystal's structure and ground state.", "r²SCAN can give a metal moments that are too large, or that the real one lacks, and can choose the wrong order."], "caution": "The crystal's structure or ground state is in some doubt; see the notes after the results.", "values": {"mean_charges_e": {"La": 1.42, "Y": 1.91, "N": -1.85}, "charges_of_unlike_sites_e": {"La1": 1.51, "La2": 1.33}, "mean_basin_volumes_Å3": {"La": 23.9, "Y": 13.9, "N": 16.3}, "electrons_outside_the_atoms_per_formula_unit": 0.18}, "structure": {"cell": {"a": 12.26, "b": 3.658, "c": 9.162, "beta": 120.35}, "sites": [["La", "4i", 0.2072, 0, 0.8128], ["La", "4i", 0.397, 0, 0.6211], ["Y", "2a", 0, 0, 0], ["N", "4i", 0.1886, 0, 0.2897], ["N", "4i", 0.4023, 0, 0.0876]], "relaxed_in": "r²SCAN", "starting_structure": "a calculated one from the Alexandria database"}, "ground_state": {"method": "r²SCAN", "program": "our DFT code", "energy_above_hull_meV_per_atom": 42, "magnetic_order": "ferromagnetic", "kind_of_order_is_decided_in_this_method": false}, "notes_on_the_results": {"notes": ["The density has maxima away from the nuclei, whose 0.18 electrons per formula unit belong to no atom.", "The remaining notes are on the crystal's structure and ground state.", "The magnetic order is undecided, since a rougher run with opposed spins, which are slight within the atomic spheres, ended near or below parallel spins and wasn't followed up."]}, "run_times": {"this_property": ["Our DFT code, r²SCAN single point with Bader charges (9 atoms, 525 k-points, spin-polarised): 44 s on 16 vCPUs (AMD EPYC)."]}}